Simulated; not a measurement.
{"formula": "CeFe4P12", "space_group": "Im-3", "property": "large polarons", "method": {"name": "r²SCAN, by Fröhlich's model and Feynman's solution of it, from the band masses, the Born charges and the vibrations at Γ", "program": "dft", "known_error": "In our tests on six simple semiconductors and halides, the electrons' coupling lay within 20% of the value that follows from measurements in five (listed by Devreese, arXiv:cond-mat/0004497) and was half of it in CuCl (whose measured phonon we took from memory), and holes, edges of d or f bands and compounds of Pb, Bi or Po weren't tested."}, "notes": ["A semilocal functional puts the empty 4f levels of Ce too low, which tends to make the screening too strong. An electron in those levels may really stay on one atom, which the model leaves out.", "Masses are in electron masses, at the polar phonons' energy from each band edge, and α is the Fröhlich coupling. The model leaves out short-range forces, which can trap a carrier whatever its α.", "Here k is in the reciprocal vectors of the cell that is given.", "The remaining notes are on the crystal's structure and ground state.", "r²SCAN leaves the 4f electron of trivalent Ce at the Fermi level, which can make an insulator a metal. A partly filled 4f shell has several states in r²SCAN, and a calculation can end in one that is up to 0.1 eV per atom above the lowest."], "caution": "Some of these results are doubtful; see the notes after them.", "structure": {"cell": {"a": 7.761}, "sites": [["Ce", "2a", 0, 0, 0], ["Fe", "8c", 0.25, 0.25, 0.25], ["P", "24g", 0, 0.151, 0.3513]], "relaxed_in": "r²SCAN", "starting_structure": "a calculated one from the Materials Project"}, "values": {"electron_frohlich_coupling": null, "electron_polaron_binding_meV": null, "electron_polaron_mass_m_e": null, "hole_frohlich_coupling": 0.324, "hole_polaron_binding_meV": 12, "hole_polaron_mass_m_e": 0.88, "mean_longitudinal_polar_phonon_meV": 37}, "ground_state": {"method": "r²SCAN", "program": "dft", "energy_above_hull_meV_per_atom": 0, "magnetic_order": "none"}, "notes_on_the_results": {"notes": ["Those differ slightly, which adds to the error of any difference between the runs, and can by itself fail a check.", "ε∞ is 22.56 and ε₀ is 37.7, and 1/ε∞ − 1/ε₀, as a mean over directions, is 0.0178. The longitudinal polar modes that screen most lie between 15 and 55 meV. One mean stands for them only roughly.", "Electrons, at a point near k = (0.46, 0, 0.32): the conductivity mass is 9.7, and α uses ⟨√m⟩² = 10. Summed over the polar modes, α is 1.14, and with a mean phonon of 37 meV the length √(ħ/2mω) is 3.2 Å. The polaron is bound by 42.2 meV, and its mass is 12. By direction and band, the masses run from about 3.4 to 28 or more, so one mass stands for them only roughly. So heavy a carrier, with so short a length, may really be a small polaron, which this model doesn't describe. The band is no ellipsoid, and by a rough estimate its warping could change the polaron's mass by a tenth to a fifth. None of these numbers for the electrons counts as a value, since in some directions their band turns back short of the energy at which its mass is fitted, so that the fitted masses jump from one direction to the next.", "Holes, at Γ: the conductivity mass is 0.84, and α uses ⟨√m⟩² = 0.82. Summed over the polar modes, α is 0.32, and with a mean phonon of 37 meV the length √(ħ/2mω) is 11.2 Å. The polaron is bound by 11.9 meV, and its mass is 0.88.", "Each band within 0.12 eV of an edge is calculated out to 0.4 Å⁻¹ from it, and interpolated smoothly between the calculated directions. The conductivity mass is from the carriers' mean squared speed in those bands, by Boltzmann's weights. Their kT is set to two fifths of the phonons' energy, so that a parabolic band's current would be carried at that energy.", "For the coupling and the range of masses, a band is taken as a parabola in each direction, which understates α and the polaron's mass where it flattens further out. Where it doesn't reach the phonons' energy, the parabola is fitted where it comes nearest to that, and is rough. In the coupling, a split-off band counts by its Boltzmann factor at 300 K, or is left out if it's over 0.04 eV away and flat in some direction. A polaron's mass is the conductivity mass times the factor that Feynman's whole solution gives for the ellipsoid that best fits its band.", "With so narrow a calculated gap, ε∞ and a light band's mass can be far off, and the polarons' values with them.", "The remaining notes are on the crystal's structure and ground state.", "At its size, the gap in r²SCAN is typically 20 to 40% too narrow, by our tests, and can be under half the real one."]}, "run_times": {"this_property": ["r²SCAN DFPT Γ-point phonons, permittivity and Born charges with their ground state (17 atoms, 6×6×6 k-mesh, 8×8×8 k-mesh for the field's response in a reduced basis): 9.9 min on 16 vCPUs (AMD EPYC).", "r²SCAN single point with band energies, 2 runs (17 atoms, 5×5×5 k-mesh): 8 s (bands at 56 k-points) and 12 s (bands at 197 k-points) on 16 vCPUs (AMD EPYC).", "r²SCAN single point with band energies (17 atoms, 5×5×5 k-mesh, bands at 1 k-point): 21 s on 4 vCPUs (Intel Xeon).", "Together these used 2.7 vCPU-hours."]}}